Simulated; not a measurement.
{"series": "Crystals of Hf with 3 ligands bound by 1 B and 3 H, 1 ligand bound by 5 C", "what_changes": "the ligands, or the crystal's form", "about": "These values are gathered from the members' own records, and the series may have further members that aren't given here. A pair of members is compared in the methods that have both. The methods disagree on it if two put it in opposite orders, each by more than any stated margin, and it's otherwise too close to tell if one is within that margin. Signs are counted likewise. A percentage is null where the mean size is within the margin. Agreement between methods doesn't show that they're right.", "quantities": [{"quantity": "the static energy of sublimation, in kJ/mol", "methods_and_checks": ["Plane-wave PAW DFT in VASP 6.6.1, at 520 eV, without spin–orbit coupling. rev-vdW-DF2 relaxed the crystal, with its cell and in its starting symmetry unless a mode at Γ proved clearly unstable, and the free molecule. r²SCAN-D4, r²SCAN+rVV10 and, in all but the dearest crystals, PBE0-D4 are single points on those structures. The compound is taken to stay this crystal and to evaporate whole: melting, other crystal forms, the loss of a ligand and decomposition weren't calculated, so a value doesn't show that it can be sublimed. In a check against measurements, rev-vdW-DF2 met our marks for enthalpies and temperatures, but missed our mark for changes between like compounds. They're mostly halides, carbonyls, cyclopentadienyls and β-diketonates, with no amide or alkoxide. Some vibrations, single points and gases' shapes were redone after its first scores. On 69 measured crystals the enthalpy's mean error was 13% in rev-vdW-DF2, 13% in r²SCAN-D4, 19% in r²SCAN+rVV10 and 11% in PBE0-D4, with biases of +8%, +3%, +17% and +3%. Part of that is the measurements', as two of one compound differ by 13% on average, in the 39 that have several. In rev-vdW-DF2 the change between 92 like pairs was off by 14 kJ/mol (81% of its mean size), with the right sign in 40 of the 53 changes of 10 kJ/mol or more. On 29, the kelvins at which a measured pressure is reached were off by 8%, 12%, 8% and 12%, in that order of methods, and the pressures by a mean 1.0, 1.6, 1.0 and 1.7 powers of ten. For the 16 metal-organics, hypothetical packings included, log10 of the calculated pressure over the measured one averaged +1.2, +1.9, +0.1 and +2.4, and 9 M(acac)3's entropies of sublimation were 12 to 20% too high, which r²SCAN+rVV10's high enthalpies offset. Hypothetical packings were off by 24% in 25 enthalpies and 15% in 6 temperatures, in rev-vdW-DF2. The worst temperature, ZrBr4's, was off by -44%."], "members": [{"member": "Hf(C5Me5)(BH4)3 (C5Me5 is Cc1c(C)c(C)[c-](C)c1C; BH4 is [BH4-]) in P-1, hypothetical, packed as its analogue in COD 7003812", "rev-vdW-DF2": 109.1, "r²SCAN-D4": 87.3, "r²SCAN+rVV10": 102.8, "PBE0-D4": 88.9}, {"member": "Hf(C5Me5)(CH6B)3 (C5Me5 is Cc1c(C)c(C)[c-](C)c1C; CH6B is [BH3-]C) in P4_3, hypothetical, packed as its analogue in COD 7003810", "rev-vdW-DF2": 118.4, "r²SCAN-D4": 96.2, "r²SCAN+rVV10": 113.4, "PBE0-D4": 94.8}], "agreement": {"margin": 2.0, "all methods": {"on_each_member's_sign": {"agree": 2, "disagree": 0}, "on_each_pair's_order": {"agree": 1, "disagree": 0}}, "r²SCAN-D4 against rev-vdW-DF2": {"on_each_member's_sign": {"agree": 2, "disagree": 0}, "on_each_pair's_order": {"agree": 1, "disagree": 0}, "mean_difference": -22.0, "mean_absolute_difference_as_percent_of_the_mean_size": 19.3, "mean_absolute_difference_in_changes_between_members_as_percent_of_their_mean_size": 4.3}, "r²SCAN+rVV10 against rev-vdW-DF2": {"on_each_member's_sign": {"agree": 2, "disagree": 0}, "on_each_pair's_order": {"agree": 1, "disagree": 0}, "mean_difference": -5.65, "mean_absolute_difference_as_percent_of_the_mean_size": 5.0, "mean_absolute_difference_in_changes_between_members_as_percent_of_their_mean_size": 14.0}, "PBE0-D4 against rev-vdW-DF2": {"on_each_member's_sign": {"agree": 2, "disagree": 0}, "on_each_pair's_order": {"agree": 1, "disagree": 0}, "mean_difference": -21.9, "mean_absolute_difference_as_percent_of_the_mean_size": 19.3, "mean_absolute_difference_in_changes_between_members_as_percent_of_their_mean_size": 36.6}}}]}